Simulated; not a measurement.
{"formula": "RuTa4S8", "space_group": "P6_3/mmc", "property": "relaxed structure and formation energy", "method": {"name": "r²SCAN", "program": "dft", "known_error": "On compounds other than oxides and halides in our tests, it missed measured formation enthalpies by 0.06 eV per atom and volumes by 1.6% on average. Its competing phases and elements may have used any of our builds. Put on one zero, their energies agreed within 0.13 meV per atom in nine of ten, but about one magnetic run in fifty ended in another state."}, "notes": ["A learned potential took the relaxation's first steps, and DFT finished it. No distortion of lower symmetry was looked for, except any that an order of spins or orbitals brings, so the crystal may be unstable against one.", "The values with spin–orbit coupling rest on a further run, with no atom moved. All the others leave it out.", "The hull is built from a list of measured and predicted phases of these elements, in the same method. Most of those were relaxed by a learned potential and then loosely by DFT, which in a few left the potential's cell as it was.", "In our tests the cohesive energies of 22 transition metals missed by 0.4 eV per atom on average, and a compound carries its elements' errors in proportion.", "The states at the Fermi level are averaged over about 0.1 eV.", "A label such as Ta1 counts that element's sites, in the structure's order.", "The formation energy is relative to hcp Ru, bcc Ta and orthorhombic S₈.", "Our list of phases has no other structure of this formula, so none was compared."], "values": {"formation_energy_eV_per_atom": -1.181, "energy_above_hull_meV_per_atom": 0, "cohesive_energy_eV_per_atom": 5.93, "band_gap_eV": 0.0, "states_at_fermi_level_per_eV_per_atom": 0.2, "unenhanced_sommerfeld_coefficient_mJ_per_K2_per_mol_of_atoms": 0.47, "density_g_per_cm3": 7.84, "volume_Å3_per_atom": 17.61, "magnetic_order": "none", "formation_energy_with_spin_orbit_eV_per_atom": -1.176, "band_gap_with_spin_orbit_eV": 0.0, "states_at_fermi_level_with_spin_orbit_per_eV_per_atom": 0.19, "dimensions_of_bonding": 3, "is_polar": false, "nearest_neighbours_Å": {"Ru–S": 2.4, "Ta–S": 2.44}, "neighbours": {"Ru": "6 S at 2.40 Å and 2 Ta at 3.00 Å [RuS₆ octahedron]", "Ta1": "6 S at 2.46 Å, 2 Ru at 3.00 Å and 6 Ta at 3.32 Å [TaS₆ trigonal prism]", "Ta2": "6 S (2 at 2.44 and 4 at 2.50 Å) and 6 Ta (2 at 3.19, 2 at 3.32 and 2 at 3.45 Å) [TaS₆ trigonal prism]", "S1": "3 Ta at 2.44 Å", "S2": "1 Ru at 2.40 Å and 3 Ta (1 at 2.46 and 2 at 2.50 Å)"}, "lowest_mixture_of_other_formulas": [{"formula": "RuTa3S6", "space_group": "P6_322", "share_of_atoms": 0.696, "formation_energy_eV_per_atom": -1.143, "structure_is_by_analogy": true}, {"formula": "Ta27S50", "space_group": "P1", "share_of_atoms": 0.282, "formation_energy_eV_per_atom": -1.228, "structure_is_from": "the Materials Project"}, {"formula": "RuS2", "space_group": "Pa-3", "share_of_atoms": 0.022, "formation_energy_eV_per_atom": -0.703, "structure_is_from": "the Materials Project"}], "energy_above_that_mixture_meV_per_atom": -24}, "structure": {"cell": {"a": 6.638, "c": 11.995}, "sites": [["Ru", "2a", 0, 0, 0], ["Ta", "2b", 0, 0, 0.25], ["Ta", "6h", 0.4934, 0.9868, 0.25], ["S", "4f", "1/3", "2/3", 0.116], ["S", "12k", 0.1663, 0.3326, 0.6209]], "relaxed_in": "r²SCAN", "before_relaxation": {"source": "a guess, made by putting other elements into another crystal's structure, and relaxing or resizing it with learned potentials", "space_group": "P6_3/mmc", "cell": {"a": 6.654, "c": 11.977}, "sites": [["Ru", "2a", 0, 0, 0], ["Ta", "2b", 0, 0, 0.25], ["Ta", "6h", 0.4929, 0.9858, 0.25], ["S", "4f", "1/3", "2/3", 0.1165], ["S", "12k", 0.1663, 0.3326, 0.6204]]}}, "notes_on_the_results": {"notes": ["Through its 6 S, Ru shares faces with 2 Ta, and corners with 12 Ta. Through its 6 S, Ta1 shares faces with 2 Ru, and edges with 6 Ta. Through its 6 S, Ta2 shares edges with 6 Ta, and corners with 4 Ru.", "The relaxed crystal is itself among the listed phases, one built by analogy with a form of FeTa₄S₈.", "No lower state came from starting with parallel or opposed spins."]}, "run_times": {"relaxation_and_ground_state": ["The learned potential PET-MAD, first guess at the structure, which DFT may not use (26 atoms): 12 s on 4 vCPUs (AMD EPYC).", "r²SCAN single point, 4 runs (26 atoms): from 13 s (108 k-points, light settings) to 27 s (32 k-points, spin-polarised) on 4 vCPUs (AMD EPYC), summing to 71 s.", "r²SCAN single point, 8 runs: from 8 s (26 atoms, 81 k-points, spin-polarised, light settings) to 38 s (52 atoms, 54 k-points, spin-polarised, light settings) on 16 vCPUs (AMD EPYC), summing to 2.6 min.", "r²SCAN relaxation (26 atoms, 144 k-points, 5 steps): 20 s on 16 vCPUs (AMD EPYC).", "r²SCAN single point with band energies (26 atoms, 144 k-points, bands at 64 k-points): 21 s on 16 vCPUs (AMD EPYC).", "r²SCAN single point with density of states (26 atoms, 75 k-points, 600-point k-mesh for the density of states): 13 s on 16 vCPUs (AMD EPYC).", "r²SCAN+SOC single point with density of states (26 atoms, 75 k-points, 600-point k-mesh for the density of states): 47 s on 16 vCPUs (AMD EPYC).", "Together these used 74 vCPU-minutes."]}}